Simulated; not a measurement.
{"formula": "CaGaBi2", "space_group": "P4/nmm", "property": "Bader charges", "method": {"name": "r²SCAN+rVV10, with Bader's analysis of the density", "program": "our DFT code", "known_error": "In our tests on over 100 crystals, our DFT code's and VASP's mean charges of an element differed by 0.01 e in the median, and by about 0.3 e at most, in perchlorates, where our DFT code's match a calculation with all the electrons."}, "notes": ["Sites are numbered by element in the order of the structure's list, and are given only where an element's atoms differ by 0.05 e or more.", "A Bader charge is not an oxidation state: in a salt it's usually smaller, and in an alloy it also counts how the atoms share the space.", "Our own script averages the atoms' charges, and gives any maximum of the density on a bond between two like atoms of a non-metal or metalloid to those atoms.", "Electrons between the atoms, as in an electride, count as an atom's unless the density has a maximum there.", "The values leave out spin–orbit coupling."], "values": {"mean_charges_e": {"Ca": 1.37, "Ga": -0.19, "Bi": -0.59}, "charges_of_unlike_sites_e": {"Bi1": -0.68, "Bi2": -0.5}, "mean_basin_volumes_Å3": {"Ca": 15.4, "Ga": 22.9, "Bi": 36.4}}, "structure": {"origin_choice": 2, "cell": {"a": 4.753, "c": 9.834}, "sites": [["Ca", "2c", 0.25, 0.25, 0.2555], ["Ga", "2a", 0.75, 0.25, 0], ["Bi", "2b", 0.75, 0.25, 0.5], ["Bi", "2c", 0.25, 0.25, 0.8239]], "relaxed_in": "r²SCAN+rVV10", "starting_structure": "a calculated one from the Alexandria database"}, "ground_state": {"method": "r²SCAN+rVV10", "program": "our DFT code", "energy_above_hull_meV_per_atom": 106, "magnetic_order": "none"}, "run_times": {"this_property": ["Our DFT code, r²SCAN+rVV10 single point with Bader charges (8 atoms, 384 k-points): 12 s on 4 vCPUs (AMD EPYC)."]}}